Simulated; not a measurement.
{"formula": "NaTlCaO3", "space_group": "P2_1/m", "property": "orbital make-up of the electronic states", "method": {"name": "r²SCAN, with Löwdin's projections of the states", "program": "our DFT code", "known_error": "In our tests on 61 crystals, our DFT code and VASP agreed within 0.05 eV on a centre and 1 point on a share nine times in ten, but another choice of orbitals often changes a share by 10 to 60% of itself, and typically moves a centre by 0.1 eV, or by 0.3 for an early metal's d and 0.7 for a metal's p."}, "notes": ["Our DFT code projects the states on free atoms' orbitals, made orthogonal by Löwdin's method, and our own script averages over energy, so counts and shares are approximate.", "A shell's centre is the mean energy of the middle 80% of its filled states, over all its element's atoms, and its marks are the means around their 10% and 90% points. Its count includes its share of the bonds, so a formally empty shell has one too.", "What a shell has below the lowest energy that is counted, as in the 2s bands of N, O and F, is left out, so its count can be short.", "Energies are from the valence-band top, and states are counted down to −12 eV, or −17 for Tl 6s. A shell may have gaps between its marks, so its centre is a mean and needn't be a level. Weight in a distant band can pull a mark far out, and the centre too.", "The shares of the highest filled and the lowest empty state are means over any states that are degenerate with them. Those within 0.3 eV can differ, since a flatter band nearby can outweigh that state.", "The empty d shell of Ca is projected on for the shares, and not for the counts.", "The d shell of Ca is wide enough to take in part of the neighbours' states, so its weight in the filled states can be too high.", "These states are calculated without spin–orbit coupling, which would split Tl 6p.", "The remaining notes are on the crystal's structure and ground state.", "The gap in r²SCAN is typically 20 to 30% too narrow, by our tests."], "caution": "Some of these results are doubtful; see the notes after them.", "structure": {"cell": {"a": 5.795, "b": 3.421, "c": 8.281, "beta": 90.42}, "sites": [["Na", "2e", 0.2466, 0.25, 0.0029], ["Tl", "2e", 0.5833, 0.25, 0.6807], ["Ca", "2e", 0.9186, 0.25, 0.3256], ["O", "2e", 0.261, 0.25, 0.5024], ["O", "2e", 0.579, 0.25, 0.1826], ["O", "2e", 0.9132, 0.25, 0.8133]], "relaxed_in": "r²SCAN", "starting_structure": "a calculated one from the Alexandria database"}, "values": {"filled_shells": {"Tl 6s": {"electrons_per_atom": 0.9, "centre_eV": -5.08, "lower_mark_eV": -7.5, "upper_mark_eV": -4.8}, "Tl 6p": {"electrons_per_atom": 0.8, "centre_eV": -2.52, "lower_mark_eV": -3.9, "upper_mark_eV": -1.4}, "O 2p": {"electrons_per_atom": 5.1, "centre_eV": -1.41, "lower_mark_eV": -3.7, "upper_mark_eV": -0.4}}, "shares_within_0.3_eV_of_the_valence_band_top_percent": {"O 2p": 92, "Ca 3d": 1, "the rest": 6}, "shares_within_0.3_eV_of_the_conduction_band_bottom_percent": {"O 2p": 33, "Tl 6s": 22, "Ca 3d": 2, "Tl 6p": 1, "the rest": 42}, "shares_of_the_highest_filled_state_percent": {"O 2p": 93, "the rest": 6}, "shares_of_the_lowest_empty_state_percent": {"O 2p": 27, "Tl 6s": 22, "Ca 3d": 2, "the rest": 48}}, "ground_state": {"method": "r²SCAN", "program": "our DFT code", "energy_above_hull_meV_per_atom": 25, "magnetic_order": "none"}, "notes_on_the_results": {"notes": ["The rest of the states lies in shells that aren't named, such as most elements' outer s, or in no orbital, as between the atoms. At the conduction-band bottom it is so large that the named shells are a poor description. Most metals' empty p shells aren't projected on, so their neighbours' counts and shares take in part of that weight."]}, "run_times": {"this_property": ["Our DFT code, r²SCAN single point with density of states, 2 runs (12 atoms, 120 k-points, 1,120-point k-mesh for the density of states): 24 to 32 s each on 16 vCPUs (Intel Xeon).", "Of these, the runs added for the analysis of the shells (methods run: r²SCAN) used 6.4 vCPU-minutes.", "Of these, the runs added for the analysis of the band edges (methods run: r²SCAN) used 8.5 vCPU-minutes.", "A calculation may also rest on runs that weren't added for it."]}}